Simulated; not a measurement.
{"formula": "FeAs", "space_group": "Pnma", "property": "altermagnetism and spin splitting", "method": {"name": "r²SCAN", "program": "dft", "known_error": "Its classing of a given order agreed with a second analysis for all 137 antiferromagnets in our tests, so it is as sure as the calculated order and structure."}, "notes": ["The remaining notes are on the crystal's structure and ground state.", "r²SCAN can give a metal moments that are too large, or that the real one lacks, and can choose the wrong order."], "structure": {"cell": {"a": 5.531, "b": 3.336, "c": 6.077}, "sites": [["Fe", "4c", 0.0041, 0.25, 0.2044], ["As", "4c", 0.2065, 0.25, 0.5745]], "relaxed_in": "r²SCAN", "starting_structure": "a measured one from the Crystallography Open Database"}, "values": {"is_altermagnet": false, "largest_spin_moment_within_a_sphere_μB": 2.03, "best_other_order_less_best_altermagnet_meV_per_magnetic_atom": -52}, "measured": ["Measured: ordered moment 0.5 μB (MnP type, for Fe, double-helical spin order).", "Measured: ordered moment 0.5 μB (MnP type, for Fe, double-helical magnetic order).", "Measured: ordered moment 0.5 μB (orthorhombic MnP-type, powder, for Fe, 12 K, neutron diffraction)."], "ground_state": {"method": "r²SCAN", "program": "dft", "energy_above_hull_meV_per_atom": 0, "magnetic_order": "antiferromagnetic"}, "notes_on_the_results": {"notes": ["In the calculated order, spins are opposed in all of the Fe–Fe pairs at 2.82 Å and in all at 2.99 Å. The real crystal's pattern can be another.", "It isn't an altermagnet, since an inversion takes one spin's atoms to the other's, which makes the two spins' bands the same at every k-point. Of the orders that were searched, the best altermagnet lies 52 meV per Fe higher. That compares the best order of each sort on the structure and k-points of the search's rougher runs, and so leaves out what each gains by relaxing."]}}